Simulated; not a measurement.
{"formula": "CsBi3Se5", "space_group": "Pnma", "property": "relaxed structure and ground state", "method": {"name": "r²SCANh", "program": "dft", "in_general": "The crystal is relaxed with density functional theory in a plane-wave PAW code, using r²SCANh, a hybrid of r²SCAN with a tenth of exact exchange, with spin. DFT starts from a learned potential's guess (PET-MAD or PET-OMat) where that lies near the starting structure, and from the starting structure too where the guess goes far. A few collinear magnetic orders are tried wherever a moment survives, and the relaxation keeps the starting symmetry unless such an order lowers it. All this is at 0 K, for perfectly ordered crystals, without zero-point energy, spin–orbit coupling, a Hubbard U or long-range dispersion forces. Here r²SCAN relaxes each crystal first and searches its magnetic orders. r²SCANh then relaxes it again on a coarser k-mesh, and its energy is corrected to the usual mesh by the change that r²SCAN shows between the two. That leaves an error of about 2 meV per atom in an insulator, and up to 20 in a metal. Where both functionals give a crystal no moments and a gap of over 0.15 eV, and r²SCAN shows that the coarser mesh displaces its structure, that is corrected in the same way.", "caveats": ["Spin–orbit coupling, which is left out, may narrow or close this gap. In our tests on 266 insulators with bismuth, pooled over methods from PBE and r²SCAN to hybrids and G₀W₀, it took 0.45 eV off the gap in the median, and up to 1.7."]}, "values": {"volume_Å3_per_atom": 33.18, "density_g_per_cm3": 6.42, "formation_energy_eV_per_atom": -0.673, "band_gap_eV": 1.64, "least_direct_gap_eV": 1.79, "magnetic_order": "none"}, "structure": {"cell": {"a": 22.937, "b": 4.174, "c": 12.478}, "sites": [["Cs", "4c", 0.2127, 0.25, 0.0095], ["Bi", "4c", 0.024, 0.25, 0.1361], ["Bi", "4c", 0.1219, 0.25, 0.6941], ["Bi", "4c", 0.4264, 0.25, 0.906], ["Se", "4c", 0.0614, 0.25, 0.9156], ["Se", "4c", 0.1535, 0.25, 0.4736], ["Se", "4c", 0.3041, 0.25, 0.2501], ["Se", "4c", 0.3898, 0.25, 0.6952], ["Se", "4c", 0.4817, 0.25, 0.1397]], "relaxed_in": "r²SCANh", "starting_structure": "a measured one from the Crystallography Open Database", "before_relaxation": {"space_group": "Pnma", "cell": {"a": 22.74, "b": 4.171, "c": 12.472}, "sites": [["Cs", "4c", 0.212, 0.25, 0.0115], ["Bi", "4c", 0.0238, 0.25, 0.1366], ["Bi", "4c", 0.1237, 0.25, 0.6937], ["Bi", "4c", 0.4255, 0.25, 0.9062], ["Se", "4c", 0.0633, 0.25, 0.9154], ["Se", "4c", 0.1561, 0.25, 0.4714], ["Se", "4c", 0.3011, 0.25, 0.2526], ["Se", "4c", 0.388, 0.25, 0.6942], ["Se", "4c", 0.4808, 0.25, 0.139]]}}, "measured": ["Measured at an unlisted temperature: a = 22.740 Å, b = 4.171 Å and c = 12.472 Å (Kim et al., Chemical Communications, 2006; COD 7100873). The relaxed volume is 1.0% larger. In the measured cell, the relaxed fractional coordinates put every atom within 0.08 Å of its measured place."], "notes_on_the_results": {"notes": ["Relaxed CsBi₃Se₅: space group Pnma, 36 atoms in the primitive cell, 33.18 Å³ per atom, 6.42 g/cm³", "Neighbours: Cs has 8 Se at 3.66 to 3.91 Å. Bi1 and Bi3 have 6 Se at 2.76 to 3.18 Å [BiSe₆ octahedron, uneven bonds, angles 84 to 95°]. Bi2 has 6 Se at 2.78 to 3.23 Å [BiSe₆ octahedron, uneven bonds, angles 80 to 97°]. Se1 has 4 Bi (1 at 2.88, 2 at 2.93 and 1 at 3.09 Å) and 1 Cs at 3.66 Å. Se2 and Se4 have 3 Bi at 2.76 to 2.97 Å and 2 Cs at 3.74 to 3.91 Å. Se3 has 2 Bi at 2.78 Å (97° apart) and 3 Cs (1 at 3.66 and 2 at 3.87 Å). Se5 has 6 Bi at 2.96 to 3.23 Å.", "Formation energy: −0.673 eV per atom, from bcc Cs (space group Im-3m), rhombohedral Bi (space group R-3m) and trigonal Se (space group P3_121).", "Magnetism: no moments.", "r²SCAN had relaxed the crystal to 33.35 Å³ per atom.", "Band gap (r²SCANh): 1.64 eV, indirect, from a point near k = (0, 0.17, 0.22) to the zone-boundary point k = (0, 0, 0.5). At their nearest, the two edges' k-points lie 0.29 Å⁻¹ apart. The least direct gap is 1.79 eV, at a point near k = (0.24, 0.01, 0.48). Spin–orbit coupling, which is left out, may narrow or close this gap. In our tests on 266 insulators with bismuth, pooled over methods from PBE and r²SCAN to hybrids and G₀W₀, it took 0.45 eV off the gap in the median, and up to 1.7. On this structure r²SCAN's gap is 1.27 eV, and its least direct gap is 1.41 eV. Here k is in the reciprocal axes of the conventional cell."]}, "run_times": {"this_calculation": ["The learned potential PET-MAD, first guess at the structure, which DFT may not use (36 atoms): 13 s on 4 vCPUs (AMD EPYC).", "r²SCAN single point, 3 runs (36 atoms): from 20 s (10 k-points, spin-polarised) to 89 s (64 k-points) on 16 vCPUs, summing to 2.4 min.", "r²SCAN single point (36 atoms, 10 k-points): 37 s on 4 vCPUs (AMD EPYC).", "r²SCAN relaxation (36 atoms, 10 k-points, 8 steps): 57 s on 16 vCPUs (AMD EPYC).", "r²SCANh relaxation (36 atoms, 10 k-points, 6 steps): 4.2 min on 32 vCPUs (AMD EPYC).", "r²SCAN single point with band energies, 6 runs (36 atoms, 10 k-points): from 11 s (bands at 6 k-points) to 1.8 min (bands at 49 k-points) on 16 vCPUs, summing to 4.2 min.", "r²SCANh single point with band energies (36 atoms, 6 k-points, bands at 4 k-points): 1.7 min on 32 vCPUs (Intel Xeon).", "Together these used 5.2 vCPU-hours."]}}